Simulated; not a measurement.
{"formula": "CsYGeS3", "space_group": "P2_1/m", "property": "electric field gradients and quadrupole couplings", "method": {"name": "r²SCAN+rVV10", "program": "our DFT code", "known_error": "In our tests on 74 crystals, 83 quadrupole couplings of various elements lay typically 10% from the measured ones, and within 25% four times in five, though small ones can be far off."}, "notes": ["The gradients are for atoms at rest. Vzz is the tensor's principal value of largest size. A coupling is the size of eQVzz/h, for the isotope's tabulated quadrupole moment Q (Stone, IAEA, INDC(NDS)-0833, 2021). A site's number counts its element's sites in the structure's order.", "The remaining notes are on the crystal's structure and ground state.", "The gap in r²SCAN+rVV10 is typically 20 to 30% too narrow, by our tests."], "caution": "Some of these results are doubtful; see the notes after them.", "values": {"sites": {"Cs": {"Vzz_1e21_V_per_m2": -8.88, "asymmetry": 0.64, "isotope": "133Cs", "quadrupole_coupling_size_MHz": 0.736, "highest_NQR_line_MHz": 0.151}, "Y": {"Vzz_1e21_V_per_m2": 1.81, "asymmetry": 0.53}, "Ge": {"Vzz_1e21_V_per_m2": -10.3, "asymmetry": 0.19, "isotope": "73Ge", "quadrupole_coupling_size_MHz": 48.8, "highest_NQR_line_MHz": 8.12}, "S1": {"Vzz_1e21_V_per_m2": 11.1, "asymmetry": 0.1, "Vzz_axis": "along c (towards a neighbouring Ge)", "isotope": "33S", "quadrupole_coupling_size_MHz": 18.6, "highest_NQR_line_MHz": 9.31}, "S2": {"Vzz_1e21_V_per_m2": 0.78, "asymmetry": 0.52, "Vzz_axis": "at 83° to its shortest bond (to Y)", "isotope": "33S", "quadrupole_coupling_size_MHz": 1.31, "highest_NQR_line_MHz": 0.682}, "S3": {"Vzz_1e21_V_per_m2": 9.05, "asymmetry": 0.99, "isotope": "33S", "quadrupole_coupling_size_MHz": 15.2, "highest_NQR_line_MHz": 8.73}}}, "structure": {"cell": {"a": 8.756, "b": 3.903, "c": 11.081, "beta": 112.06}, "sites": [["Cs", "2e", 0.2349, 0.25, 0.2779], ["Y", "2e", 0.6338, 0.25, 0.1545], ["Ge", "2e", 0.1309, 0.25, 0.5613], ["S", "2e", 0.1248, 0.25, 0.7674], ["S", "2e", 0.5963, 0.25, 0.9016], ["S", "2e", 0.6786, 0.25, 0.4153]], "relaxed_in": "r²SCAN+rVV10", "starting_structure": "a calculated one from the Open Quantum Materials Database"}, "ground_state": {"method": "r²SCAN+rVV10", "program": "our DFT code", "energy_above_hull_meV_per_atom": 48, "magnetic_order": "none"}, "repeats": [{"of": "a calculation of field gradients", "report": ["Electric field gradients at S, by VASP in r²SCAN+rVV10, for the crystal at rest. Vzz is the tensor's principal value of largest size, in 10²¹ V/m², and η its asymmetry. C_Q is the size of eQVzz/h, for ³³S, which has spin 3/2 and Q = −69.4 mb. Every atom is held where it was in our DFT code's calculation of the field gradients.", "S1: Vzz = +10.9 along c (towards a neighbouring Ge) and η = 0.09, so ³³S has C_Q = 18.3 MHz and its NQR line at 9.14 MHz.", "S2: Vzz = +0.79 at 84° to its shortest bond (to Y) and η = 0.49, so ³³S has C_Q = 1.33 MHz and its NQR line at 0.693 MHz.", "S3: Vzz = ±8.92 and η = 1.00, so ³³S has C_Q = 15.0 MHz and its NQR line at 8.64 MHz.", "Of these sites S1 counts, since its gradient is the largest.", "Vzz at other sites: Cs −9.00, Y +1.66, Ge −9.69.", "In our tests in r²SCAN, gradients of over 10²¹ V/m² differed between the two codes by 2.5% in the median, and by 14% or more at one site in ten.", "The number of sites follows from the structure, which the repeat holds, so it isn't checked."]}], "notes_on_the_results": {"notes": ["By Löwdin's projections, S1's p orbital along the axis of Vzz holds 1.36 electrons, and the two across it 1.66 each on average; S2's p orbital along the axis of Vzz holds 1.60 electrons, and the two across it 1.60 each on average; S3's p orbital along the axis of Vzz holds 1.37 electrons, and the two across it 1.61 each on average. These counts move charge from anions to cations, so they compare only between sites with like neighbours, and to about 0.03 electron. In our tests such counts followed large changes of a gradient, but not always those of about 10%.", "Where the asymmetry is near 1, Vzz's sign and axis say little."]}, "run_times": {"this_property": ["Our DFT code, r²SCAN+rVV10 single point with electric field gradients (12 atoms, 120 k-points): 16 s on 16 vCPUs (Intel Xeon).", "Our DFT code, r²SCAN+rVV10 single point (12 atoms, 120 k-points): 18 s on 16 vCPUs (Intel Xeon).", "Together these used 9.1 vCPU-minutes."]}}